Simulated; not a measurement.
{"series": "Loss of OSiH3 from Si(OSiH3)Z3 as a radical, in the gas", "what_changes": "the ligand Z, which stays", "about": "These values are gathered from the members' own records, and the series may have further members that aren't given here. A pair of members is compared in the methods that have both. The methods disagree on it if two put it in opposite orders, each by more than any stated margin, and it's otherwise too close to tell if one is within that margin. Signs are counted likewise. A percentage is null where the mean size is within the margin. Agreement between methods doesn't show that they're right.", "quantities": [{"quantity": "the reaction's enthalpy at 298 K, in kJ/mol", "methods_and_checks": ["Single points, in Gaussian bases, on PBE0-D3(BJ) structures, with shared vibrational and spin–orbit terms. CCSD(T) is in a triple-zeta basis, with MP2's correction to quadruple zeta. A member may never have been made. The check that follows covers only the members that are marked as within it. On 36 measured main-group bond enthalpies (nearly all to H, halogens or alkyls, and none of them to Ga or In), ωB97M-V is off by a mean of 10 kJ/mol (3.1%), and passes the marks that were set beforehand."], "members": [{"member": "SiH3(OSiH3) (Z = H)", "ωB97M-V": 532.6, "PBE0-D3(BJ)": 505.8, "r²SCAN-D4": 499.2, "ωB97M(2)": 536.4, "CCSD(T)": 537.5}, {"member": "SiMe3(OSiH3) (Z = Me)", "ωB97M-V": 572.3, "PBE0-D3(BJ)": 541.2, "r²SCAN-D4": 537.1, "ωB97M(2)": 573.5, "CCSD(T)": 574.6}, {"member": "SiF3(OSiH3) (Z = F)", "ωB97M-V": 599.8, "PBE0-D3(BJ)": 571.6, "r²SCAN-D4": 566.9, "ωB97M(2)": 599.4, "CCSD(T)": 609.6}, {"member": "SiCl3(OSiH3) (Z = Cl)", "ωB97M-V": 561.6, "PBE0-D3(BJ)": 532.0, "r²SCAN-D4": 525.5, "ωB97M(2)": 566.3, "CCSD(T)": 569.4}, {"member": "Si(NMe2)3(OSiH3) (Z = NMe2, dimethylamido)", "ωB97M-V": 589.3, "PBE0-D3(BJ)": 556.4, "r²SCAN-D4": 548.1, "ωB97M(2)": 587.9, "CCSD(T)": 590.8}, {"member": "Si(OMe)3(OSiH3) (Z = OMe, methoxo)", "ωB97M-V": 598.6, "PBE0-D3(BJ)": 567.2, "r²SCAN-D4": 560.7, "ωB97M(2)": 597.9, "CCSD(T)": 603.9}], "agreement": {"margin": 4.0, "all methods": {"on_each_member's_sign": {"agree": 6, "disagree": 0}, "on_each_pair's_order": {"agree": 14, "disagree": 0, "too_close_to_tell": 1}}, "PBE0-D3(BJ) against ωB97M-V": {"on_each_member's_sign": {"agree": 6, "disagree": 0}, "on_each_pair's_order": {"agree": 14, "disagree": 0, "too_close_to_tell": 1}, "mean_difference": -30.0, "mean_absolute_difference_as_percent_of_the_mean_size": 5.2, "mean_absolute_difference_in_changes_between_members_as_percent_of_their_mean_size": 9.0}, "r²SCAN-D4 against ωB97M-V": {"on_each_member's_sign": {"agree": 6, "disagree": 0}, "on_each_pair's_order": {"agree": 14, "disagree": 0, "too_close_to_tell": 1}, "mean_difference": -36.1, "mean_absolute_difference_as_percent_of_the_mean_size": 6.3, "mean_absolute_difference_in_changes_between_members_as_percent_of_their_mean_size": 12.0}, "ωB97M(2) against ωB97M-V": {"on_each_member's_sign": {"agree": 6, "disagree": 0}, "on_each_pair's_order": {"agree": 14, "disagree": 0, "too_close_to_tell": 1}, "mean_difference": 1.2, "mean_absolute_difference_as_percent_of_the_mean_size": 0.4, "mean_absolute_difference_in_changes_between_members_as_percent_of_their_mean_size": 9.8}, "CCSD(T) against ωB97M-V": {"on_each_member's_sign": {"agree": 6, "disagree": 0}, "on_each_pair's_order": {"agree": 14, "disagree": 0, "too_close_to_tell": 1}, "mean_difference": 5.27, "mean_absolute_difference_as_percent_of_the_mean_size": 0.9, "mean_absolute_difference_in_changes_between_members_as_percent_of_their_mean_size": 12.6}}}, {"quantity": "the length of the bond that breaks, in Å", "methods_and_checks": ["Relaxed in PBE0-D3(BJ), in the DFT code. On 33 measured gas-phase bond lengths, PBE0-D3(BJ) is off by a mean of 0.009 Å (0.5%), and passes the marks that were set beforehand."], "members": [{"member": "SiH3(OSiH3) (Z = H)", "PBE0-D3(BJ)": 1.635}, {"member": "SiMe3(OSiH3) (Z = Me)", "PBE0-D3(BJ)": 1.653}, {"member": "SiF3(OSiH3) (Z = F)", "PBE0-D3(BJ)": 1.584}, {"member": "SiCl3(OSiH3) (Z = Cl)", "PBE0-D3(BJ)": 1.598}, {"member": "Si(NMe2)3(OSiH3) (Z = NMe2, dimethylamido)", "PBE0-D3(BJ)": 1.648}, {"member": "Si(OMe)3(OSiH3) (Z = OMe, methoxo)", "PBE0-D3(BJ)": 1.622}]}]}